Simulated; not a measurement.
{"formula": "Ba3Pd2Zn2", "space_group": "Immm", "property": "relaxed structure and formation energy", "method": {"name": "r²SCAN", "program": "dft", "known_error": "On alloys and other crystals with few anions or none in our tests, it missed measured formation enthalpies by 0.05 eV per atom and volumes by 1.5% on average. Its competing phases and elements may have used any of our builds. Put on one zero, their energies agreed within 0.13 meV per atom in nine of ten, but about one magnetic run in fifty ended in another state."}, "notes": ["A learned potential took the relaxation's first steps, and DFT finished it. No distortion of lower symmetry was looked for, except any that an order of spins or orbitals brings, so the crystal may be unstable against one.", "The hull is built from a list of measured and predicted phases of these elements, in the same method. Most of those were relaxed by a learned potential and then loosely by DFT, which in a few left the potential's cell as it was.", "In our tests the cohesive energies of 22 transition metals missed by 0.4 eV per atom on average, and a compound carries its elements' errors in proportion.", "The states at the Fermi level are averaged over about 0.1 eV.", "A label such as Ba1 counts that element's sites, in the structure's order.", "The formation energy is relative to bcc Ba, fcc Pd (ferromagnetic in r²SCAN, unlike the real metal; the moments lower that metal by about 10 meV per Pd atom) and hcp Zn.", "Our list of phases has no other structure of this formula, so none was compared."], "structure": {"cell": {"a": 4.454, "b": 4.636, "c": 20.388}, "sites": [["Ba", "2a", 0, 0, 0], ["Ba", "4j", 0.5, 0, 0.1835], ["Pd", "4j", 0.5, 0, 0.3681], ["Zn", "4i", 0, 0, 0.4343]], "relaxed_in": "r²SCAN", "before_relaxation": {"source": "a calculated one from the Alexandria database", "space_group": "Immm", "cell": {"a": 4.5, "b": 4.668, "c": 20.548}, "sites": [["Ba", "2a", 0, 0, 0], ["Ba", "4j", 0.5, 0, 0.1841], ["Pd", "4j", 0.5, 0, 0.3668], ["Zn", "4i", 0, 0, 0.4338]]}}, "values": {"formation_energy_eV_per_atom": -0.451, "energy_above_hull_meV_per_atom": 43, "cohesive_energy_eV_per_atom": 2.92, "band_gap_eV": 0.0, "states_at_fermi_level_per_eV_per_atom": 0.65, "unenhanced_sommerfeld_coefficient_mJ_per_K2_per_mol_of_atoms": 1.53, "density_g_per_cm3": 5.96, "volume_Å3_per_atom": 30.08, "magnetic_order": "none", "dimensions_of_bonding": 3, "is_polar": false, "nearest_neighbours_Å": {"Pd–Zn": 2.6, "Ba–Zn": 3.34}, "neighbours": {"Ba1": "8 Zn at 3.48 Å and 4 Pd at 3.55 Å", "Ba2": "2 Zn at 3.34 Å, 5 Pd (4 at 3.38 and 1 at 3.76 Å) and 4 Ba at 4.21 Å", "Pd": "2 Zn at 2.60 Å (118° apart) and 7 Ba (4 at 3.38, 2 at 3.55 and 1 at 3.76 Å)", "Zn": "2 Pd at 2.60 Å, 1 Zn at 2.68 Å and 6 Ba (2 at 3.34 and 4 at 3.48 Å)"}, "lowest_mixture_of_other_formulas": [{"formula": "Ba2PdZn", "space_group": "R3m", "share_of_atoms": 0.571, "formation_energy_eV_per_atom": -0.456, "structure_is_from": "OQMD"}, {"formula": "BaPdZn", "space_group": "P6_3/mmc", "share_of_atoms": 0.429, "formation_energy_eV_per_atom": -0.546, "structure_is_from": "OQMD"}], "energy_above_that_mixture_meV_per_atom": 43}, "notes_on_the_results": {"notes": ["The relaxed crystal is itself among the listed phases, one from Alexandria.", "No lower state came from starting with parallel or opposed spins."]}, "run_times": {"relaxation_and_ground_state": ["The learned potential PET-MAD, first guess at the structure, which DFT may not use (7 atoms): 14 s on 4 vCPUs (AMD EPYC).", "r²SCAN single point, 10 runs (7 atoms): from 9 s (160 k-points, light settings) to 25 s (160 k-points, spin-polarised, light settings) on 4 vCPUs (AMD EPYC), summing to 2.6 min.", "r²SCAN single point, 3 runs (14 atoms, spin-polarised, light settings): from 15 s (80 k-points) to 28 s (100 k-points) on 16 vCPUs (AMD EPYC), summing to 60 s.", "r²SCAN relaxation (7 atoms, 200 k-points, 4 steps): 12 s on 16 vCPUs (AMD EPYC).", "r²SCAN single point with band energies (7 atoms, 200 k-points, bands at 220 k-points): 10 s on 16 vCPUs (AMD EPYC).", "Together these used 33 vCPU-minutes."]}}